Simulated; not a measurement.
{"material": "Cu(001) on BP(110) (zinc blende structure)", "family": "metal films on covalent crystals", "design": {"metal": "Cu(001)", "substrate": "BP(110)"}, "interface": "Cu(001) on BP(110) (zinc blende structure)", "metal_structure": "fcc", "model": "A clean film on a clean face, at 0 K. It is strained to a common cell with at least six of its atoms to a layer, and never to a smaller one or a multiple of that, even where the two lattices match, so it usually meets the face at many different sites. The work of adhesion is the work to part them, or twice the metal's surface energy if that is less. The contact angle follows from it by the Young–Dupré equation.", "method": "r²SCAN+rVV10 with PAW at 450 eV, in the DFT code. The learned potential PET-MAD searched for the face's reconstruction and the film's placing, and DFT relaxed the lowest that it found, with the ceramic's lower half held and the film's outer layers rigid. There is no dipole correction. Each material's crystal and surface energy, and an insulator's band edges, were calculated once beforehand, and aren't among this design's timed runs.", "check_against_measurements": {"summary": "This method failed its check. The work of adhesion was compared with published wetting, mostly read at second hand. Nearly all is of liquid drops, whose works were divided by 0.78, the median ratio of the liquids' measured tensions to the calculated surface energies. On 27 pairs, changes were 0.65 J/m² off, where 0.45 was allowed and predicting none gives 0.61, and the values were 0.7 J/m² too high on average, perhaps because the measured faces were oxidised. Changes of metal on one crystal were 0.44 off, against 0.70, and changes of crystal 0.92, against 0.36. The angle was not scored, and the height and the barrier are unchecked. Only six of the listed crystals were compared, and no film of Sb, Bi or a compound.", "properties": {}}, "work_of_adhesion_J_per_m2": 2.48, "work_to_part_J_per_m2": 2.48, "work_to_part_before_sides_relax_J_per_m2": 3.38, "work_to_part_by_PET_MAD_J_per_m2": 2.05, "given_back_as_sides_relax_J_per_m2": {"film": 0.1, "ceramic": 0.8}, "contact_angle_degrees": 77, "metal_surface_energy_J_per_m2": 2.02, "ceramic_surface_energy_mean_of_both_faces_J_per_m2": 2.31, "first_layer_above_highest_ceramic_atom_angstrom": 1.85, "first_layer_to_nearest_ceramic_atom": {"Cu–B": {"least_angstrom": 2.11, "mean_angstrom": 2.44, "film_atoms": 9, "film_atoms_near_the_least": 7, "near_means_within_angstrom": 0.35}, "Cu–P": {"least_angstrom": 2.21, "mean_angstrom": 2.47, "film_atoms": 9, "film_atoms_near_the_least": 6, "near_means_within_angstrom": 0.35}}, "in_the_top_angstrom_of_a_cell_of_the_bare_face": "1 P and 1 B", "area_angstrom2": 58.0, "film_principal_strains": [0.0387, -0.0207], "angle_as_laid_between_film_shortest_in_plane_bond_and_face_shortest_repeat_degrees": 11.4, "k_mesh": [5, 3, 1], "electron_barrier_with_HSE06_edges_eV": 1.31, "ceramic_HSE06_gap_on_its_mesh_eV": 1.99, "barrier_range_over_the_middle_atoms_eV": 0.19, "barrier_definition": "The bulk's HSE06 conduction edge, lined up on the electrostatic potential at the slab's middle atoms, less the slab's r²SCAN+rVV10 Fermi level. The range is the span of those atoms' line-ups. That span is between single sites of a thin, relaxed slab, and isn't the mean's error. In 173 test designs the innermost atoms alone moved the mean by at most about 0.25 eV.", "bulk_HSE06_and_r2SCAN_edges_seconds_on_16_CPUs": 7, "structure_relaxed_by_PET_MAD": {"cell_angstrom": [[3.203, 4.53, 0.0], [-9.61, 4.53, 0.0], [0.0, 0.0, 26.386]], "elements": ["B", "B", "B", "B", "P", "P", "P", "P", "B", "B", "B", "B", "P", "P", "P", "P", "B", "B", "B", "B", "P", "P", "P", "P", "B", "B", "B", "B", "P", "P", "P", "P", "B", "B", "B", "B", "P", "P", "P", "P", "B", "B", "B", "B", "P", "P", "P", "P", "Cu", "Cu", "Cu", "Cu", "Cu", "Cu", "Cu", "Cu", "Cu", "Cu", "Cu", "Cu", "Cu", "Cu", "Cu", "Cu", "Cu", "Cu", "Cu", "Cu", "Cu", "Cu", "Cu", "Cu", "Cu", "Cu", "Cu", "Cu", "Cu", "Cu", "Cu", "Cu", "Cu", "Cu", "Cu", "Cu"], "positions_angstrom": [[-4.804, 6.545, 5.973], [-1.601, 6.545, 5.973], [-8.008, 6.545, 5.973], [-1.601, 2.015, 5.973], [-6.406, 5.601, 5.5], [-3.203, 5.601, 5.5], [0.0, 1.071, 5.5], [0.0, 5.601, 5.5], [-6.406, 4.529, 7.23], [-3.203, 4.529, 7.23], [-6.406, 9.059, 7.23], [0.0, 4.529, 7.23], [-4.805, 7.956, 7.231], [-4.805, 3.426, 7.231], [1.602, 3.426, 7.231], [-1.601, 3.426, 7.231], [-4.805, 6.795, 8.842], [-4.805, 2.265, 8.842], [1.602, 2.265, 8.842], [-1.602, 2.265, 8.842], [-6.406, 5.662, 8.842], [-3.203, 5.662, 8.842], [0.0, 1.132, 8.842], [-0.0, 5.662, 8.842], [-6.405, 4.527, 10.447], [-3.2, 4.53, 10.451], [-0.006, -0.002, 10.456], [0.004, 4.54, 10.451], [-4.807, 7.928, 10.448], [-4.803, 3.396, 10.447], [1.596, 3.395, 10.44], [-1.595, 3.402, 10.45], [-4.803, 6.768, 12.029], [-1.598, 6.775, 12.038], [-8.021, 6.755, 12.006], [-1.592, 2.263, 12.043], [-6.414, 5.668, 12.061], [-3.198, 5.67, 12.072], [-0.011, 1.125, 12.092], [0.014, 5.684, 12.074], [-6.387, 4.535, 13.609], [-3.192, 4.53, 13.629], [-6.434, 8.973, 13.611], [0.028, 4.504, 13.594], [-4.798, 7.902, 13.656], [-4.794, 3.442, 13.584], [1.579, 3.338, 13.621], [-1.591, 3.442, 13.634], [2.006, 7.116, 15.641], [1.602, 4.735, 15.448], [4.512, 6.62, 15.501], [-0.458, 7.669, 15.528], [-0.848, 5.173, 15.462], [-3.03, 8.193, 15.526], [-0.13, 10.195, 15.44], [-5.59, 8.725, 15.624], [-2.619, 10.651, 15.283], [3.429, 8.196, 17.321], [3.057, 5.664, 17.33], [2.669, 3.122, 17.335], [0.922, 8.705, 17.324], [0.525, 6.156, 17.326], [-1.563, 9.2, 17.296], [-1.954, 6.676, 17.287], [-4.024, 9.703, 17.294], [-4.456, 7.151, 17.285], [1.98, 7.176, 19.106], [1.624, 4.659, 19.106], [4.472, 6.672, 19.106], [-0.511, 7.679, 19.106], [-0.867, 5.162, 19.106], [-3.002, 8.182, 19.106], [-0.155, 10.196, 19.106], [-5.494, 8.686, 19.106], [-2.646, 10.699, 19.106], [3.404, 8.182, 20.886], [3.048, 5.666, 20.886], [2.692, 3.149, 20.886], [0.913, 8.686, 20.886], [0.557, 6.169, 20.886], [-1.579, 9.189, 20.886], [-1.935, 6.672, 20.886], [-4.07, 9.692, 20.886], [-4.426, 7.176, 20.886]]}, "structure_relaxed_by_DFT": {"cell_angstrom": [[3.203, 4.53, 0.0], [-9.61, 4.53, 0.0], [0.0, 0.0, 26.386]], "elements": ["B", "B", "B", "B", "P", "P", "P", "P", "B", "B", "B", "B", "P", "P", "P", "P", "B", "B", "B", "B", "P", "P", "P", "P", "B", "B", "B", "B", "P", "P", "P", "P", "B", "B", "B", "B", "P", "P", "P", "P", "B", "B", "B", "B", "P", "P", "P", "P", "Cu", "Cu", "Cu", "Cu", "Cu", "Cu", "Cu", "Cu", "Cu", "Cu", "Cu", "Cu", "Cu", "Cu", "Cu", "Cu", "Cu", "Cu", "Cu", "Cu", "Cu", "Cu", "Cu", "Cu", "Cu", "Cu", "Cu", "Cu", "Cu", "Cu", "Cu", "Cu", "Cu", "Cu", "Cu", "Cu"], "positions_angstrom": [[-4.804, 6.545, 5.973], [-1.601, 6.545, 5.973], [-8.008, 6.545, 5.973], [-1.601, 2.015, 5.973], [-6.406, 5.601, 5.5], [-3.203, 5.601, 5.5], [0.0, 1.071, 5.5], [0.0, 5.601, 5.5], [-6.406, 4.529, 7.23], [-3.203, 4.529, 7.23], [-6.406, 9.059, 7.23], [0.0, 4.529, 7.23], [-4.805, 7.956, 7.231], [-4.805, 3.426, 7.231], [1.602, 3.426, 7.231], [-1.601, 3.426, 7.231], [-4.805, 6.795, 8.842], [-4.805, 2.265, 8.842], [1.602, 2.265, 8.842], [-1.602, 2.265, 8.842], [-6.406, 5.662, 8.842], [-3.203, 5.662, 8.842], [0.0, 1.132, 8.842], [0.0, 5.662, 8.842], [-6.407, 4.529, 10.447], [-3.203, 4.533, 10.453], [-0.004, -0.002, 10.451], [0.003, 4.538, 10.448], [-4.807, 7.933, 10.444], [-4.803, 3.403, 10.442], [1.596, 3.403, 10.437], [-1.596, 3.41, 10.444], [-4.805, 6.773, 12.02], [-1.601, 6.778, 12.028], [-8.018, 6.759, 11.991], [-1.592, 2.261, 12.022], [-6.413, 5.672, 12.052], [-3.2, 5.676, 12.063], [-0.01, 1.129, 12.076], [0.013, 5.69, 12.062], [-6.395, 4.544, 13.609], [-3.19, 4.525, 13.622], [-6.429, 8.983, 13.588], [0.026, 4.507, 13.574], [-4.804, 7.903, 13.622], [-4.796, 3.444, 13.556], [1.579, 3.351, 13.598], [-1.586, 3.445, 13.599], [1.992, 7.106, 15.592], [1.614, 4.732, 15.444], [4.505, 6.618, 15.459], [-0.48, 7.651, 15.502], [-0.833, 5.177, 15.442], [-3.034, 8.177, 15.508], [-0.119, 10.187, 15.418], [-5.57, 8.728, 15.591], [-2.615, 10.65, 15.256], [3.421, 8.19, 17.274], [3.059, 5.662, 17.285], [2.669, 3.123, 17.286], [0.916, 8.697, 17.271], [0.527, 6.152, 17.291], [-1.563, 9.195, 17.256], [-1.958, 6.675, 17.257], [-4.016, 9.706, 17.252], [-4.46, 7.149, 17.248], [1.979, 7.172, 19.038], [1.623, 4.656, 19.038], [4.47, 6.669, 19.038], [-0.512, 7.676, 19.038], [-0.868, 5.159, 19.038], [-3.004, 8.179, 19.038], [-0.156, 10.192, 19.038], [-5.495, 8.682, 19.038], [-2.648, 10.696, 19.038], [3.403, 8.179, 20.819], [3.047, 5.662, 20.819], [2.691, 3.146, 20.819], [0.911, 8.682, 20.819], [0.555, 6.166, 20.819], [-1.58, 9.186, 20.819], [-1.936, 6.669, 20.819], [-4.072, 9.689, 20.819], [-4.427, 7.172, 20.819]]}, "run_times": ["search of a film's placings with PET-MAD (84 atoms): 64 s on 16 vCPUs (AMD EPYC).", "r²SCAN+rVV10 relaxation of a slab, 5 runs (36 to 84 atoms): 54 to 337 s each on 16 vCPUs (Intel Xeon).", "r²SCAN+rVV10 levels of a slab (84 atoms): 64 s on 16 vCPUs (Intel Xeon)."]}